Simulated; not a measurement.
{"formula": "C16H7CuN9", "space_group": "P-1", "property": "effective masses", "method": {"name": "r²SCAN+rVV10 without spin–orbit coupling or phonons, as the bare bands' conductivity masses, averaged over each edge's carriers at 300 K", "program": "The DFT code and BoltzTraP2 26.3.1"}, "notes": ["A carrier's mass is the harmonic mean over directions.", "The distance to the next band is the least at one k-point, among the states within 0.1 eV of the edge.", "A density-of-states mass is that of one band with both spins which would hold as many carriers.", "The moments are held in their order, which a real crystal may have lost at 300 K. Another order, even of nearly the same energy, can halve or double a heavy mass.", "Values are capped at 50 mₑ. A heavier mass is only rough, and the interpolation's noise can make it far too light.", "Coordinates of k are in the reciprocal axes of the conventional cell.", "The remaining notes are on the crystal's structure and ground state.", "Without a U, the gap in r²SCAN+rVV10 of a compound with moments on an open d shell can be several times too narrow.", "r²SCAN+rVV10 can choose the wrong magnetic order, or give one to a crystal that really has none."], "caution": "Some of these results are doubtful; see the notes after them.", "structure": {"cell": {"a": 7.355, "b": 10.702, "c": 11.292, "alpha": 116.51, "beta": 87.98, "gamma": 108.43}, "sites": [["Cu", "2i", 0.0677, 0.1561, 0.2631], ["C", "2i", 0.1245, 0.1843, 0.8789], ["C", "2i", 0.1186, 0.4079, 0.881], ["C", "2i", 0.1572, 0.4842, 0.3725], ["C", "2i", 0.183, 0.3376, 0.9418], ["C", "2i", 0.2147, 0.0408, 0.4394], ["C", "2i", 0.239, 0.6318, 0.4661], ["C", "2i", 0.229, 0.815, 0.903], ["C", "2i", 0.2523, 0.4065, 0.5145], ["C", "2i", 0.2547, 0.2751, 0.52], ["C", "2i", 0.3156, 0.4218, 0.0576], ["C", "2i", 0.3303, 0.6655, 0.5873], ["C", "2i", 0.3139, 0.1118, 0.5652], ["C", "2i", 0.3357, 0.5514, 0.6133], ["C", "2i", 0.39, 0.8188, 0.967], ["C", "2i", 0.3852, 0.8136, 0.0892], ["C", "2i", 0.4403, 0.1662, 0.0924], ["N", "2i", 0.0775, 0.0558, 0.8206], ["N", "2i", 0.0663, 0.464, 0.8281], ["N", "2i", 0.1001, 0.811, 0.8435], ["N", "2i", 0.1649, 0.3745, 0.3961], ["N", "2i", 0.1791, 0.1439, 0.4129], ["N", "2i", 0.3021, 0.1536, 0.1452], ["N", "2i", 0.3362, 0.2588, 0.6145], ["N", "2i", 0.384, 0.8109, 0.1909], ["N", "2i", 0.4274, 0.4927, 0.1527], ["H", "2i", 0.0838, 0.454, 0.2775], ["H", "2i", 0.1711, 0.9253, 0.3676], ["H", "2i", 0.2316, 0.717, 0.4412], ["H", "2i", 0.3709, 0.0728, 0.6235], ["H", "2i", 0.3985, 0.7801, 0.6608], ["H", "2i", 0.4048, 0.5721, 0.7064], ["H", "2i", 0.4146, 0.344, 0.7038]], "relaxed_in": "r²SCAN+rVV10", "starting_structure": "a measured one from the Crystallography Open Database"}, "values": {"electron_mass_mₑ": "over 50", "electron_masses_by_direction_mₑ": {"at 2° from [111]": "over 50", "at 20° from b": "over 50", "at 20° from [10−1]": "over 50"}, "electron_density_of_states_mass_mₑ": 17, "effective_density_of_conduction_states_at_300_K_per_cm3": 1.7e+21, "conduction_bottom_at": "zone-boundary point k = (0.5, 0, −0.5)", "distance_to_the_next_conduction_band_of_its_spin_eV": 0.0, "distance_to_the_conduction_bottom_of_the_other_spin_eV": 1.24, "hole_mass_mₑ": 7.5, "hole_masses_by_direction_mₑ": {"at 2° from a": 3.4, "at 7° from c": 12, "at 6° from the normal to the ac plane": "over 50"}, "hole_density_of_states_mass_mₑ": 4.5, "effective_density_of_valence_states_at_300_K_per_cm3": 2.4e+20, "valence_top_at": "zone-boundary point k = (0, 0.5, −0.5)", "distance_to_the_next_valence_band_of_its_spin_eV": 0.17, "distance_to_the_valence_top_of_the_other_spin_eV": 0.02}, "ground_state": {"method": "r²SCAN+rVV10", "program": "dft", "energy_above_hull_meV_per_atom": 340, "magnetic_order": "ferromagnetic", "kind_of_order_is_decided_in_this_method": false}, "notes_on_the_results": {"notes": ["The conduction band comes within 0.02 eV of its bottom at the zone-boundary point k = (0, 0.5, −0.5) too.", "Electrons, whose edge lies at the zone-boundary point k = (0.5, 0, −0.5): 190 mₑ at 2° from [111], 300 at 20° from b and 820 at 20° from [10−1], with a harmonic mean of 300. Their band comes within 0.02 eV of that edge at the zone-boundary point k = (0, 0.5, −0.5), where the gap counts as direct. Their density-of-states mass, that of one band with both spins which would hold as many carriers as all their valleys do, is 16.7 mₑ. At the edge's own wavevector, the next band of its spin lies 0.02 eV higher. Among the states within 0.1 eV of the edge, that vertical distance falls to zero. The other spin's edge lies about 1.24 eV higher.", "Holes, whose edge lies at the zone-boundary point k = (0, 0.5, −0.5): 3.39 mₑ at 2° from a, 11.5 at 7° from c and 52 at 6° from the normal to the ac plane, with a harmonic mean of 7.48. Their density-of-states mass, that of one band with both spins which would hold as many carriers as all their valleys do, is 4.52 mₑ. At the edge's own wavevector, the next band of its spin lies 0.36 eV lower. Among the states within 0.1 eV of the edge, that vertical distance falls to about 0.17 eV. The other spin's edge lies about 0.02 eV lower.", "The gap of these bands, 1.01 eV, is well under HSE06's, 2.65, but HSE06 can overstate the gaps of such compounds, so either may be the nearer.", "The remaining notes are on the crystal's structure and ground state.", "Its volume ends 7% smaller than in the measured structure from which it began. The calculation leaves out thermal and zero-point expansion.", "The magnetic order is undecided, since the lowest states are too close to rank with confidence."], "on_the_method": {"known_error": "We have no test on magnets or on bands as narrow as its electrons' and holes', whose masses depend strongly on the functional, and whose real carriers often hop as small polarons."}}, "run_times": {"this_property": ["r²SCAN+rVV10 single point with band energies, 5 runs (66 atoms, 60 k-points, spin-polarised): from 51 s (bands at 1 k-point) to 5.4 min (bands at 320 k-points) on 16 vCPUs (AMD EPYC), summing to 15 min.", "BoltzTraP2, band interpolation and Boltzmann transport (66 atoms, 10 bands, 298 irreducible k-points): 4 s on 4 vCPUs (AMD EPYC).", "Together these used 4.0 vCPU-hours."]}}